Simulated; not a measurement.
{"formula": "Ag2CdSiS4", "space_group": "Pmn2_1", "property": "point defect", "of": {"defect": "Yb on Cd's site"}, "method": {"name": "r²SCAN supercell at one k-point, searched from several starting structures in PBEsol, corrected for its size, and set against HSE06's band edges", "program": "VASP 6.6.1, with our DFT code for the band edges and the permittivity, and pydefect 0.10.1 for the correction", "known_error": "Levels of a 4f shell weren't checked against measurement, but in r²SCAN Eu's lay 1.1 and 2.9 eV nearer the valence band, in two crystals, than an empirical model of spectra puts them; formation energies were 0.5 eV off for Schottky and Frenkel pairs, nearly all in halides, and a like calculation of neutral oxygen vacancies was 0.8 eV off."}, "notes": ["Charges from +4 to −2 were calculated, in a supercell of 48 atoms whose images lie 9.7 Å apart. There, at one mean-value k-point, away from Γ, VASP relaxed 21 defect structures with PBEsol, and then, with r²SCAN, the best at each charge that the defect held. A relaxation stops, often at its first step in the second functional, once it is predicted to gain under 4 meV more in the first or 8 meV in the second, and that gain is counted. One that runs out of steps may have up to 50 meV left. The size correction (after Kumagai and Oba) uses a static permittivity of 8.1 to 9.3 by axis.", "An electron that might trap itself beside it wasn't sought. Only the nearest neighbours are listed, so longer bonds may be left out.", "The remaining notes are on the crystal's structure and ground state.", "r²SCAN puts Cu's and Ag's filled d levels too high, so such a compound's gap is typically 0.6 to 1.1 eV too narrow, and can close."], "caution": "Some of these results are doubtful; see the notes after them.", "values": {"stable_charges": null, "transition_levels": null, "formation_energy_with_fermi_level_at_valence_band_top_eV": null, "formation_energy_with_fermi_level_in_mid_gap_eV": null}, "structure": {"cell": {"a": 7.649, "b": 7.043, "c": 6.607}, "sites": [["Ag", "4b", 0.2397, 0.1732, 0], ["Cd", "2a", 0, 0.3631, 0.4813], ["Si", "2a", 0, 0.6766, 0.9833], ["S", "2a", 0, 0.3945, 0.8677], ["S", "2a", 0, 0.6814, 0.3056], ["S", "4b", 0.2263, 0.828, 0.8799]], "relaxed_in": "r²SCAN", "starting_structure": "a calculated one from the Materials Cloud three-dimensional crystals database, as copied in the data set Massive Atomic Diversity"}, "ground_state": {"method": "r²SCAN", "program": "our DFT code", "energy_above_hull_meV_per_atom": 0, "magnetic_order": "none"}, "notes_on_the_results": {"notes": ["The band edges are HSE06's, by our DFT code, 2.2 eV apart. Aligned by the mean electrostatic potential, HSE06's valence-band top lies 0.50 eV below r²SCAN's, and its conduction-band bottom 0.20 eV above r²SCAN's, whose gap is 1.51 eV with the supercell's settings. Unless it is said below, a deep level stays put while those edges move, so its depth changes by that edge's shift.", "The defect's levels aren't settled, since at a charge of +4 a run didn't finish or didn't settle.", "The study goes on without counting those runs of the defect, so none of the numbers below is settled. That leaves no calculated state at a charge of +4, though one there may be stable. It may lie far lower, so any formation energy below may be far too high, and any charge beyond those that were calculated is a guess. As the Fermi level rises through the gap, the defect's charge goes from +1 to 0. (+1/0) lies 1.91 eV above the valence-band top and 0.30 eV below the conduction-band bottom: its hole traps itself on a single Yb (one with 4 S neighbours). That comes from the closed shell's own orbital, counted from the band edge, which avoids the self-interaction that spreads such a carrier. This level moves with that edge, so HSE06's shift is no part of its depth.", "At a charge of 0, it has 4 S at 2.66 to 2.70 Å, where Cd had 4 S at 2.53 to 2.58 Å. At a charge of +1 the defect has the trapped hole. 100% of its orbital is on one Yb. The Yb's 4 bonds to S, of 2.66 to 2.70 Å, lengthen by 0.01 Å.", "Formation energy, not settled: −0.25 eV with the Fermi level in mid-gap (−1.36 eV at the valence-band top and 0.55 eV at the conduction-band bottom), under the conditions of growth that favour the defect most, with chemical potentials, counted from the elements at 0 K, of −4.45 eV for Yb and −1.22 eV for Cd, in equilibrium with elemental Ag, solid SiS₂ from the Materials Project, solid Yb₃S₄ (structure by analogy) and solid Ag₁₀Si₃S₁₁ from the Materials Project. Where the energy is below zero, the defect would form until it had moved the Fermi level.", "At a charge of +1 the defect can capture an electron from the conduction-band bottom, which frees 0.30 eV. Its luminescence isn't settled, since its levels aren't, so these numbers are only for information. The atoms then move, by 2.4 amu^½ Å in mass-weighted distance, and give 0.13 eV to phonons, so the emission peaks at 0.17 eV. Of that relaxation, 0.10 eV is the correction for the cell's size, mostly for the ions' polarisation beyond it. The motion and its forces are only those within the cell. They relax too little within the cell for the phonons' energy to be told from noise, but by a classical estimate the band is 0.19 eV wide at half its height at 300 K. As it came, that energy is 44 meV, for a Huang–Rhys factor of 2.9, which is only for information. The two states' parabolas cross 0.06 eV up, which is the classical barrier to capture without light. Any error in HSE06's gap passes into these energies.", "At a charge of +4 at least one starting structure didn't settle, or rearranged the whole cell, and is left out. Where Yb has a partly filled d or f shell, its levels are less sure, since r²SCAN misplaces such a shell. Spin–orbit coupling is left out, though it is strong in the f shell of Yb."]}, "run_times": {"this_property": ["Our DFT code, r²SCAN single point (16 atoms, 36 k-points): 16 s on 4 vCPUs (AMD EPYC).", "Our DFT code, HSE06 single point (16 atoms, 36 k-points): 73 s on 16 vCPUs (AMD EPYC).", "Our DFT code, r²SCAN single point with band energies (16 atoms, 54 k-points, bands at 4 k-points): 20 s on 4 vCPUs (AMD EPYC).", "Our DFT code, r²SCAN DFPT Γ-point phonons, permittivity and Born charges with their ground state (16 atoms, 48 k-points, further k-points of its own for the field's response): 98 s on 16 vCPUs (AMD EPYC).", "pydefect, finite-size charge corrections, 28 runs: 2 to 3 s each on 4 vCPUs, summing to 61 s.", "Its runs, timed or not, include those on the perfect crystal, and any on an element, but not those behind its hull of competing phases."]}}